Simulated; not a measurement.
{"formula": "Cu2MnGeSe4", "space_group": "Pmn2_1", "property": "relaxed structure and formation energy", "method": {"name": "r²SCAN", "program": "dft", "known_error": "On compounds other than oxides and halides in our tests, it missed measured formation enthalpies by 0.06 eV per atom and volumes by 1.6% on average. Its competing phases and elements may have used any of our builds. Put on one zero, their energies agreed within 0.13 meV per atom in nine of ten, but about one magnetic run in fifty ended in another state."}, "notes": ["A learned potential took the relaxation's first steps, and DFT finished it. No distortion of lower symmetry was looked for, except any that an order of spins or orbitals brings, so the crystal may be unstable against one.", "The hull is built from a list of measured and predicted phases of these elements, in the same method. Most of those were relaxed by a learned potential and then loosely by DFT, which in a few left the potential's cell as it was.", "In our tests the cohesive energies of 22 transition metals missed by 0.4 eV per atom on average, and a compound carries its elements' errors in proportion.", "A label such as Se1 counts that element's sites, in the structure's order.", "Our list of phases has no other structure of this formula, so none was compared.", "Its gap is called direct or indirect in the zone of the magnetic cell, which is twice as large as the crystal's primitive cell and folds its bands.", "r²SCAN can choose the wrong magnetic order, or give one to a crystal that really has none."], "caution": "Some of these results are doubtful; see the notes after them.", "values": {"formation_energy_eV_per_atom": -0.453, "energy_above_hull_meV_per_atom": 12, "cohesive_energy_eV_per_atom": 3.58, "band_gap_eV": 0.58, "gap_is_direct": true, "least_direct_gap_eV": 0.58, "density_g_per_cm3": 5.3, "volume_Å3_per_atom": 22.33, "magnetic_order": "antiferromagnetic", "kind_of_order_is_decided_in_this_method": true, "net_moment_μB_per_formula_unit": 0.0, "dimensions_of_bonding": 3, "is_polar": true, "nearest_neighbours_Å": {"Ge–Se": 2.39, "Cu–Se": 2.4, "Mn–Se": 2.52}, "neighbours": {"Cu": "4 Se (2 at 2.40, 1 at 2.41 and 1 at 2.43 Å) [CuSe₄ tetrahedron, angles 105 to 112°]", "Mn": "4 Se (1 at 2.52, 1 at 2.54 and 2 at 2.56 Å) [MnSe₄ tetrahedron]", "Ge": "4 Se (1 at 2.39, 2 at 2.40 and 1 at 2.41 Å) [GeSe₄ tetrahedron]", "Se1": "1 Ge at 2.39 Å, 2 Cu at 2.41 Å and 1 Mn at 2.54 Å", "Se2": "2 Cu at 2.40 Å, 1 Ge at 2.41 Å and 1 Mn at 2.52 Å", "Se3": "1 Ge at 2.40 Å, 2 Cu at 2.40 and 2.43 Å and 1 Mn at 2.56 Å"}, "shortest_distances_of_other_pairs_Å": {"Cu–Mn": 3.87, "Cu–Ge": 3.94, "Mn–Ge": 3.97, "Cu–Cu": 3.97}, "lowest_mixture_of_other_formulas": [{"formula": "Cu5Ge2Se7", "space_group": "C2", "share_of_atoms": 0.7, "formation_energy_eV_per_atom": -0.311, "structure_is_by_analogy": true}, {"formula": "MnSe", "space_group": "F-43m", "share_of_atoms": 0.25, "formation_energy_eV_per_atom": -0.94, "structure_is_from": "the Materials Project"}, {"formula": "GeSe2", "space_group": "P2_1/c", "share_of_atoms": 0.037, "formation_energy_eV_per_atom": -0.317, "structure_is_from": "the Materials Project"}, {"formula": "Ge", "share_of_atoms": 0.013}], "energy_above_that_mixture_meV_per_atom": 12}, "measured": ["Measured: band gap 1.48 eV.", "Measured: density 5.27 g/cm³ (orthorhombic, experimental density).", "Measured: density 5.29 g/cm³ (orthorhombic, calculated from lattice parameters).", "Measured: density 5.26 g/cm³ (orthorhombic, calculated from lattice parameters)."], "structure": {"cell": {"a": 7.981, "b": 6.835, "c": 6.551}, "sites": [["Cu", "4b", 0.2489, 0.173, 0], ["Mn", "2a", 0, 0.3419, 0.4932], ["Ge", "2a", 0, 0.671, 0.9933], ["Se", "2a", 0, 0.3377, 0.881], ["Se", "2a", 0, 0.6884, 0.3602], ["Se", "4b", 0.241, 0.8423, 0.8661]], "relaxed_in": "r²SCAN", "before_relaxation": {"source": "a calculated one from the Open Quantum Materials Database", "space_group": "Pmn2_1", "cell": {"a": 8.027, "b": 6.906, "c": 6.605}, "sites": [["Cu", "4b", 0.2482, 0.1739, 0], ["Mn", "2a", 0, 0.3429, 0.4928], ["Ge", "2a", 0, 0.6714, 0.9927], ["Se", "2a", 0, 0.3364, 0.8762], ["Se", "2a", 0, 0.6854, 0.3634], ["Se", "4b", 0.2447, 0.8432, 0.8668]]}}, "notes_on_the_results": {"notes": ["Through its 4 Se, Cu shares corners with 4 Cu (Cu–Se–Cu 111 to 114°), 4 Mn and 4 Ge. Through its 4 Se, Mn shares corners with 8 Cu and 4 Ge. Through its 4 Se, Ge shares corners with 8 Cu and 4 Mn.", "The formation energy is relative to fcc Cu, antiferromagnetic δ-Mn (lower in r²SCAN than its usual form), diamond Ge and trigonal Se.", "The MnSe in the mixture lies 40 meV per atom below its usual form, which is in space group Fm-3m (COD 1541251).", "Without a U, the gap in r²SCAN of a compound with moments on an open d shell can be several times too narrow."]}, "run_times": {"relaxation_and_ground_state": ["r²SCAN single point, 5 runs (16 atoms, spin-polarised): from 39 s (54 k-points, light settings) to 58 s (72 k-points, light settings) on 4 vCPUs (AMD EPYC), summing to 4.2 min.", "r²SCAN single point, 11 runs (spin-polarised): from 18 s (16 atoms, 54 k-points, light settings) to 48 s (32 atoms, 54 k-points) on 16 vCPUs (AMD EPYC), summing to 6.3 min.", "r²SCAN relaxation (16 atoms, 54 k-points, spin-polarised, 5 steps): 23 s on 16 vCPUs (AMD EPYC).", "r²SCAN single point with band energies, 3 runs (32 atoms, 54 k-points, spin-polarised): from 52 s (bands at 10 k-points) to 2.9 min (bands at 88 k-points) on 16 vCPUs, summing to 4.9 min.", "Together these used 3.4 vCPU-hours."]}}